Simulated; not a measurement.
{"formula": "Cu2MgSiTe4", "space_group": "I-42m", "property": "point defect", "of": {"defect": "Mg vacancy"}, "method": {"name": "HSE06 supercell at one k-point, with the atoms held where r²SCAN+rVV10 left them after a search in PBEsol, and corrected for its size", "program": "VASP 6.6.1, with our DFT code for the band gap and the permittivities, and pydefect 0.10.1 for the correction", "known_error": "This sort of defect wasn't checked systematically, but donors' levels deeper than 0.1 eV were 0.3 eV from measured ones on average, and anion vacancies' 0.5 eV."}, "notes": ["Charges from +2 to −2 were calculated, in a supercell of 48 atoms whose images lie 11.3 Å apart. There, at one mean-value k-point, away from Γ, VASP relaxed ten defect structures with PBEsol, and then, with r²SCAN+rVV10, the best at each charge that the defect held. A relaxation stops, often at its first step in the second functional, once it is predicted to gain under 4 meV more in the first or 8 meV in the second, and that gain is counted. One that runs out of steps may have up to 50 meV left. The size correction (after Kumagai and Oba) uses a static permittivity of 10.5 to 11.1 by axis.", "At a charge of 0 or above, the vacancy's holes can bond the anions around it in many ways. So further starting structures brought those anions together, or moved one towards the empty site. The most promising new structures, if any, were also relaxed in r²SCAN+rVV10, and count where it finds them clearly lower. A still lower one isn't ruled out.", "The remaining notes are on the crystal's structure and ground state.", "r²SCAN+rVV10 puts Cu's and Ag's filled d levels too high, so such a compound's gap is typically 0.6 to 1.1 eV too narrow, and can close.", "With spin–orbit coupling a gap in r²SCAN+rVV10 is usually too narrow, so it needn't be nearer the real one than the gap without."], "caution": "Some of these results are doubtful; see the notes after them.", "structure": {"cell": {"a": 6.11, "c": 11.741}, "sites": [["Cu", "4d", 0, 0.5, 0.25], ["Mg", "2a", 0, 0, 0], ["Si", "2b", 0, 0, 0.5], ["Te", "8i", 0.232, 0.232, 0.3667]], "relaxed_in": "r²SCAN+rVV10", "starting_structure": "a calculated one, made by putting other elements into a structure from the Materials Project or the Crystallography Open Database and relaxing it with the learned potential PET-OMat"}, "values": {"host_band_gap_eV": 1.56, "stable_charges": [0, -1, -2], "further_charges_may_be_stable": true, "transition_levels": [{"charges": "0/-1", "above_valence_band_eV": null, "below_conduction_band_eV": null}, {"charges": "-1/-2", "above_valence_band_eV": null, "below_conduction_band_eV": null}]}, "ground_state": {"method": "r²SCAN+rVV10", "program": "our DFT code", "energy_above_hull_meV_per_atom": 25, "magnetic_order": "none"}, "notes_on_the_results": {"notes": ["VASP then ran HSE06 on three of the defect's structures and on the perfect cell, with the atoms held. Those are the states that were stable in r²SCAN or might become so, and the hybrid hasn't tested any other charge. The valence-band top is the perfect cell's highest level, moved by r²SCAN's step from its k-point to the true top, and the gap of 1.6 eV is HSE06's by our DFT code. These values leave out spin–orbit coupling, which narrows the ground state's gap by 0.15 eV.", "A carrier is widely spread in the hybrid. In so small a cell its exchange with itself and the size correction then make its level too deep, so that isn't settled. In our tests such acceptors came out 0.15 to 0.35 eV deeper than measured.", "As the Fermi level rises through the gap, the defect's charge goes from 0 to −1, then −2. (0/−1) isn't settled, and came out 0.20 eV above the valence-band top and 1.36 eV below the conduction-band bottom. (−1/−2) isn't settled, and came out 0.54 eV above the valence-band top and 1.02 eV below the conduction-band bottom. No positive state was found to be stable in the gap.", "Counting from the valence-band top, the study from r²SCAN+rVV10's energies, in the same gap, has (0/−1) not settled; (−1/−2) at 0.38 eV.", "At a charge of −2, its 4 nearest Te (at first 2.80 Å away) move about 0.25 Å inwards. At a charge of −1, with one unpaired electron and 39% of the atoms' spin on four Te and two Cu, its 4 nearest Te (at first 2.80 Å away) move about 0.25 Å inwards. At a charge of 0, its 4 nearest Te (at first 2.80 Å away) move about 0.25 Å inwards.", "At a charge of 0 and −1 a carrier has a wide orbital, which in so small a cell gains up to 0.10 eV too much by exchange with itself, so it may be bound that much less.", "The study in r²SCAN has these doubts, which the hybrid hasn't tested. With the Fermi level at the conduction-band bottom, Cu on Mg's site and a distant vacancy of Cu together cost 0.6 eV less, so there this vacancy may turn into such a pair."]}, "run_times": {"this_property": ["Our DFT code, r²SCAN single point, 2 runs (8 atoms): 13 s (75 k-points) and 15 s (200 k-points) on 4 vCPUs (Intel Xeon).", "Our DFT code, r²SCAN single point with band energies, 3 runs (8 atoms): from 6 s (75 k-points, bands at 14 k-points) to 10 s (75 k-points, bands at 49 k-points) on 4 vCPUs, summing to 24 s.", "Our DFT code, HSE06 single point with band energies (8 atoms, 75 k-points, bands at 4 k-points): 74 s on 16 vCPUs (AMD EPYC).", "Our DFT code, r²SCAN DFPT Γ-point phonons, permittivity and Born charges with their ground state (8 atoms, 5×5×5 k-mesh, further k-points of its own for the field's response): 60 s on 16 vCPUs (AMD EPYC).", "pydefect, finite-size charge corrections, 8 runs: 2 to 3 s each on 4 vCPUs (AMD EPYC), summing to 20 s.", "Its runs, timed or not, include those on the perfect crystal, and the semilocal search for the defect's structures."]}}